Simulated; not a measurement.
{"film": "amorphous In–Ga–Zn oxide (In:Ga:Zn = 1:3:6)", "defect": "one added H", "series": "Added H atoms in amorphous In–Ga–Zn oxide (In:Ga:Zn = 1:3:6), from site to site", "method": "Plane-wave PAW DFT in our DFT code, at the one k-point (¼, ¼, ¼) and at the film's own fixed lattice. r²SCAN found the structures, with the middle of a smooth cutoff at 330 eV in the searches and then at 540 eV. HSE06, DD-PBE0 and HISS are single points at those structures, at 510 eV. DD-PBE0 has 1/ε∞ = 0.288 of exact exchange, by the film's calculated ε∞, and HISS is a double range-separated hybrid. An even number of electrons was relaxed without spin, and then tested for a lower magnetic state in r²SCAN, but in the hybrids only at saddles with a narrow gap. \"HSE06, relaxed\" is no single point, but has each structure converged again in HSE06. At each charge DFT relaxed starting structures about the site, and for a full shell that stayed there a learned potential proposed more. The lowest form at the site was taken, which needn't be the lowest in the cell. Where hops were searched, it then settled, step by step, into any lower minimum that it reaches with its electrons kept, either over less than 0.2 eV or, if that minimum is no hop away, by a way no higher than its lowest hop. Values are for the settled form unless they say otherwise. H was searched throughout one sphere, of radius 3.5 Å about an O, so its forms lie at different places. At +1 it's a hydroxyl. At −1 it was searched as H⁻ on metal, and separately as a hydroxyl beside two electrons that metals trap within 4.2 Å of the H, and a level takes the lower of those in each method unless it says otherwise. That second search mostly began by drawing two metals together as the O between them made way. It had no learned potential, hops or settling, so how fast its form arises is unknown, and charge 0 wasn't started from it. A formation energy has the Fermi level at the conduction edge, counts O from ½O₂ and H from ½H₂ at rest, and has Kumagai and Oba's correction for a charge's images. A level (q/q′) is the Fermi level at which those charges tie. Levels are counted from the same method's conduction edge in the perfect cell, with its atoms at rest, so a negative one is in the gap and a positive one in the band. That edge is at Γ, from a 2×2×2 mesh. Electrons that spread over more than a quarter of the atoms are the band's, and give no value. Atoms' shares and charges, lengths and harmonic wavenumbers are r²SCAN's. A free energy adds the ideal gas and three modes for each atom that comes or goes, and no other change in the film's vibrations or edges. To see whether the glass itself had relaxed, each full shell's form was undone, with any missing O put back in the best of up to 25 holes. A form one hop away wasn't, and may include such a gain. It's the end of one of the lowest few hops, and others may end lower. In, Ga and Zn count as bonded to O within 2.65, 2.35 and 2.5 Å, and to H within 2.45, 2.2 and 2.25. A bond to O is broken or made if it passes that by 0.15 Å on both sides. Coordinates are in Å from the O, the vacant site, the H or the middle of two H.", "film's_making": "The film is modelled by 8 cubic, periodic and stoichiometric cells of 154 atoms, with no surface and no hydrogen of their own. A learned potential cooled each from a melt, at 10 K/ps from 1,900 to 700 K, at no pressure. r²SCAN relaxed the cells to zero pressure, though a cube keeps a shear stress of about 1 GPa, and aged them: it put a vacancy (neutral, and +2) or a proton at each O, or a hydride beside each metal atom, relaxed, undid that and relaxed again, and kept any form that was over 0.04 eV lower with no O–O or metal–metal bond. A wider search can still find lower ones. A sputtered or ALD film isn't made so, and its structure may differ.", "known_errors": "At 34 sites r²SCAN's search was repeated with twice the effort and another seed. Of their 60 forms, 49 kept their energy within 0.05 eV. Seven came out lower, by up to 0.4 eV (about 30% of r²SCAN's gap), and four higher, by up to 0.75. Forms in five compositions were relaxed again in cells eight times as large, in r²SCAN at the lower cutoff and with no new search. Some bare vacancies then gave their electrons to the band, and fell by 0.4 to 1.5 eV (30% of r²SCAN's gap or more), so the small cell can hold forms that a film wouldn't. They were all three neutral ones whose filled level lay within 0.3 eV of the conduction edge, three of 13 from there to 0.7, and seven of nine at +1 within 0.6, but none of 13 deeper forms. With electrons kept at the defect, 39 levels moved by 0.05 eV (root mean square; 4% of that gap), and 81 formation energies by 0.06, but 20 others, in which more than five atoms move over 0.5 Å, by 0.18 (15%). At the same structures, 16 r²SCAN levels differed in VASP by 0.04 eV, and 40 formation energies by 0.07 (root mean squares; 3 and 5% of the gap). From each method's conduction edge, 29 levels lay on average 0.57 eV higher in r²SCAN than in the RPA with G₀W₀'s edge, and 0.40 higher in HSE06 (19 and 14% of G₀W₀'s gap). DD-PBE0's and HISS's differed from the RPA's by 2 and 5% of it (root mean squares), though their gaps are 17% wider. Those tests were made before the hydroxyl was searched at −1. With about twice the starts its energy stayed within 0.05 eV at 17 of 24 sites, fell at six, by up to 0.3 eV (about 25% of r²SCAN's gap), and rose at one, by 0.4. A site then also starts from the whole cell's other minima, which lowered about one in eight, by a median of 0.3 eV and up to 1.2. Others may be missed by as much. In cells eight times as large, 20 forms with two electrons trapped beside one H were relaxed again too. Five of the nine whose filled level lay over r²SCAN's conduction edge or within 0.3 eV of it gave them to the band, but none of 11 deeper ones. With their electrons kept, their levels moved by 0.05 eV (root mean square; 3% of r²SCAN's gap). With the hydroxyl, 13 r²SCAN levels differed in VASP by 0.02 eV (2% of the gap), and 11 lay on average 0.57 eV over the RPA's, HSE06's 0.36 over, DD-PBE0's 0.04 under and HISS's 0.06 over (19, 12, 1 and 2% of G₀W₀'s gap). The correction for images puts its whole charge at the H, which by a model of two point charges lowers its level by about 0.02 eV.", "lab_check": "We found no measured thermodynamic level or formation energy of this defect in an amorphous film, so those and their trends with composition are unchecked. r²SCAN and HSE06 make H a shallow donor in crystalline ZnO, In₂O₃ and β-Ga₂O₃, as H or muonium is observed to be, while DD-PBE0 and HISS put its (+1/−1) level 0.3 eV under β-Ga₂O₃'s conduction edge. In dense amorphous InGaZnO₄ each method makes the lowest H⁺ stabler than the lowest H⁻ up to the conduction edge, in all eight cells, and in HSE06 no neutral atom was stable at any of 58 sites, as measured carriers and muons imply. A hydroxyl beside two trapped electrons, which was searched after that check, is stabler than the cell's lowest H⁺ at the edge in one of them in DD-PBE0 and HISS, and in none in r²SCAN or HSE06. With no bar set, H⁻'s filled level there (at the 50 or so sites where it stood out from the valence band) was on average 27% shallower in HSE06 than a measured state that grows with H but may be OH's, and 3 to 6% deeper in HISS and DD-PBE0. Five of hydrogen's harmonic wavenumbers in crystalline ZnO and In₂O₃ were 5.3% from measured ones in r²SCAN (root mean square, with the stretches' anharmonicity taken out), which just misses our bar of 5%. HSE06's gap of amorphous InGaZnO₄ is 21% under measured ones, and DD-PBE0's and HISS's are 8 to 9% over.", "cell": {"atoms": "In7 Ga21 Zn42 O84", "side_Å": 12.38, "film's_density_g/cm³": 5.44}, "site": "cell 2, site 146, an O that was chosen at random, apart from its cell's others", "cell's_gap_eV": {"r²SCAN": 1.45, "HSE06": 2.64, "DD-PBE0": 3.71, "HISS": 3.54, "HSE06, relaxed": 2.67}, "calculated_static_permittivity_in_the_correction": 11.7, "charges": [{"charge": "+1", "starting_structures": "62, of which 13 went to another place or bonding", "hydrogen_is": "a hydroxyl", "hydrogen": [{"nearest_O_Å": 0.969, "next_O_Å": 2.17, "between_those_O_Å": 3.07, "nearest_O's_metals": "Ga at 1.89 Å (4 O), Zn at 2.00 Å (4 O)", "Bader_charge_e": 0.58}], "from_the_chosen_site_Å": 3.04, "film's_change": {"furthest_move": "O by 0.37 Å", "bonds_broken": "1 Zn–O"}, "atoms_within_3.5_Å_xyz": "H 0.00 0.00 0.00; O -0.57 0.17 0.77; O 0.54 -1.05 -1.82; Ga 0.17 -0.74 2.25; Zn -0.94 2.12 0.52; O 0.43 2.29 -0.85; Ga -1.32 -1.13 -1.97; O -1.98 0.59 -1.75; O 1.31 -1.90 1.45; In 1.67 -2.30 -0.53; O 2.60 0.99 0.91; O -1.96 -2.17 -0.66; Ga 2.21 2.21 -0.34; Zn -3.15 0.11 0.12; O 0.68 0.66 3.35; In -0.80 2.26 -2.54", "H's_wavenumbers_cm⁻¹": [3664, 1003, 658], "formation_energy_eV": {"r²SCAN": -0.72, "HSE06": -0.5, "DD-PBE0": -0.07, "HISS": -0.17, "HSE06, relaxed": -0.48}, "of_which_the_images'_correction_in_r²SCAN_eV": 0.13, "to_add_for_a_free_energy_eV": {"for its H, against 0.05 bar of H₂": {"100 °C": 0.45}}}, {"charge": "0", "searched_without": "any start from the hydroxyl beside trapped electrons, which with one electron may be a form too, and the lowest", "starting_structures": "2, of which 1 gave electrons to the conduction band", "hydrogen_is": "H on metal", "hydrogen": [{"nearest_O_Å": 2.434, "its_metals": "Zn at 1.71 Å (4 O), Zn at 1.72 Å (4 O)", "Bader_charge_e": -0.2}], "from_the_chosen_site_Å": 2.54, "film's_change": {"furthest_move": "Zn by 0.11 Å"}, "formation_energy_eV": {"r²SCAN": 1.9, "HSE06": 2.3, "DD-PBE0": 2.35, "HISS": 2.44}}, {"charge": "−1", "searched_as": "H⁻ on metal", "starting_structures": "45, of which 11 went to another place or bonding and 7 gave electrons to the conduction band", "hydrogen_is": "H on metal", "hydrogen": [{"nearest_O_Å": 2.424, "its_metals": "Zn at 1.63 Å (4 O), Zn at 1.71 Å (4 O)", "Bader_charge_e": -0.47}], "from_the_chosen_site_Å": 2.51, "film's_change": {"furthest_move": "Zn by 0.25 Å"}, "atoms_within_3.5_Å_xyz": "H 0.00 0.00 0.00; Zn -0.06 0.07 -1.63; Zn -0.99 -0.65 1.22; Ga -0.74 2.16 0.51; O 1.03 -0.90 2.00; O 1.65 -1.40 -1.34; O 1.12 2.27 0.61; O -1.21 1.92 -1.29; O -1.58 1.15 1.76; Zn 2.04 -1.77 0.54; O -1.92 -2.03 0.29; O 1.49 1.24 -2.22; O -1.75 -0.56 -2.39; In 2.17 0.99 1.92; Zn 3.09 0.11 -1.28; Ga 1.85 2.71 -1.05", "H's_wavenumbers_cm⁻¹": [1773, 895, 754], "highest_filled_Kohn–Sham_level_with_over_8%_on_H,_where_near_or_over_the_valence_edge_eV": {"r²SCAN": -1.03, "HSE06": -2.02, "DD-PBE0": -3.06, "HISS": -2.81, "HSE06, relaxed": -2.09}, "formation_energy_eV": {"r²SCAN": 0.86, "HSE06": 0.65, "DD-PBE0": 0.17, "HISS": 0.22, "HSE06, relaxed": 0.62}, "of_which_the_images'_correction_in_r²SCAN_eV": 0.13, "to_add_for_a_free_energy_eV": {"for its H, against 0.05 bar of H₂": {"100 °C": 0.33, "250 °C": 0.45}}}, {"charge": "−1", "searched_as": "a hydroxyl beside two trapped electrons", "starting_structures": "90, of which 32 gave electrons to the conduction band, 20 went to another place or bonding and 2 trapped their charge elsewhere in the film. The structure given was relaxed from a minimum of another search in this cell", "hydrogen_is": "a hydroxyl", "hydrogen": [{"nearest_O_Å": 0.968, "next_O_Å": 2.15, "between_those_O_Å": 3.1, "nearest_O's_metals": "Ga at 1.92 Å (4 O), Zn at 2.01 Å (4 O)", "Bader_charge_e": 0.58}], "trapped_electrons": {"of_the_highest_filled_level": "Ga with 3 O has 20% (and gains 0.63 e), Ga with 3 O has 19% (and gains 0.54 e)", "closest_of_those_metals": "Ga–Ga at 2.36 Å, against 4.27 in the perfect film"}, "from_the_chosen_site_Å": 2.91, "film's_change": {"furthest_move": "Ga by 1.21 Å", "move_over_0.5_Å": "2 Ga and 1 O", "bonds_broken": "2 Ga–O and 1 Zn–O"}, "atoms_within_3.5_Å_xyz": "H 0.00 0.00 0.00; O -0.48 0.28 0.79; O 0.66 -1.01 -1.79; Ga 0.26 -0.65 2.30; Zn -0.80 2.25 0.61; Ga -1.17 -1.05 -2.05; O -1.83 0.68 -1.79; O 1.43 -1.76 1.44; O 0.55 2.61 -0.75; O -1.85 -2.05 -0.72; In 1.73 -2.25 -0.50; Zn -2.99 0.21 0.08; Ga 2.32 1.82 -0.87; Ga 1.80 0.31 -2.60; O 2.84 1.35 0.86; O -1.16 -1.72 2.78; O 0.77 0.83 3.28; Zn -2.22 -2.38 1.21; O -2.75 2.04 0.60", "H's_wavenumbers_cm⁻¹": [3660, 980, 655], "trapped_electrons'_Kohn–Sham_level_eV": {"r²SCAN": -0.82, "HSE06": -1.59, "DD-PBE0": -2.58, "HISS": -2.27, "HSE06, relaxed": -1.58}, "formation_energy_eV": {"r²SCAN": 0.31, "HSE06": 0.06, "DD-PBE0": -0.39, "HISS": -0.35, "HSE06, relaxed": 0.03}, "of_which_the_images'_correction_in_r²SCAN_eV": 0.1, "to_add_for_a_free_energy_eV": {"for its H, against 0.05 bar of H₂": {"100 °C": 0.44}}, "relaxed_at_+1,_in_r²SCAN_at_the_lower_cutoff": {"over_the_form_given_at_+1_eV": 0.0, "film's_furthest_atom_from_its_first_place_Å": 0.37}}], "level_(+1/−1)_from_the_conduction_edge_eV": {"r²SCAN": 0.51, "HSE06": 0.28, "DD-PBE0": -0.16, "HISS": -0.09, "HSE06, relaxed": 0.25}, "that_level_with_each_form_at_−1_eV": {"searched as H⁻ on metal": {"r²SCAN": 0.79, "HSE06": 0.58, "DD-PBE0": 0.12, "HISS": 0.19, "HSE06, relaxed": 0.55}, "searched as a hydroxyl beside two trapped electrons": {"r²SCAN": 0.51, "HSE06": 0.28, "DD-PBE0": -0.16, "HISS": -0.09, "HSE06, relaxed": 0.25}}, "stable_charge_at_the_conduction_edge,_before_any_hop": {"r²SCAN": "+1", "HSE06": "+1", "DD-PBE0": "−1", "HISS": "−1", "HSE06, relaxed": "+1"}, "those_methods_agree_on_it": false, "notes": ["At charge 0, in relaxed HSE06, the electrons lie in the conduction band, so there is no value.", "At charge 0, the program warns of gap_may_close in relaxed HSE06.", "At charge 0, relaxing in HSE06 led to another structure, with a move of 1.9 Å, so that has no value."], "note_on_the_runs": "A run of rough relaxations has up to four, with the time of all and the steps of the longest.", "run_times": ["rough r²SCAN relaxations of a search, in our DFT code, 33 runs (154 to 155 atoms): 29 to 635 s each on 8 vCPUs (AMD EPYC, Intel Xeon).", "relaxations with a learned potential, and not DFT, 2 runs (155 atoms): 6 s each on one shared H100.", "r²SCAN relaxation and single point, in our DFT code, 4 runs (155 atoms): 144 to 313 s each on 8 vCPUs (AMD EPYC).", "single points in HSE06, DD-PBE0, HISS, with the search for lower states, in our DFT code, 4 runs (154 to 155 atoms): 33 to 85 s each on one H200.", "HSE06 relaxation and single point, in our DFT code, 4 runs (154 to 155 atoms): 19 to 53 s each on one H200.", "r²SCAN force constants by finite differences, in our DFT code, 3 runs (155 atoms): 136 to 300 s each on 8 vCPUs (AMD EPYC).", "the molecule H₂ in each method, in our DFT code (2 atoms): 46 s on one H200.", "rough r²SCAN relaxations of a search, in our DFT code, 26 runs (154 to 155 atoms): 155 to 1,130 s each on 4 vCPUs (AMD EPYC, Intel Xeon).", "single points in HSE06, DD-PBE0, HISS, with the search for lower states, in our DFT code (155 atoms): 36 s on one H100.", "HSE06 relaxation and single point, in our DFT code (155 atoms): 27 s on one H100.", "r²SCAN relaxation and single point, in our DFT code (154 atoms): 11 s on one H200.", "single points in r²SCAN, HSE06, DD-PBE0, HISS, with the search for lower states, in our DFT code (154 atoms): 103 s on one H200.", "single points in HSE06, with the search for lower states, in our DFT code (154 atoms): 30 s on one H200."]}